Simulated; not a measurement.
{"formula": "Zr2FeCo", "space_group": "P4/mmm", "property": "Bader charges", "method": {"name": "r²SCAN, with Bader's analysis of the density", "program": "our DFT code", "known_error": "In our tests on over 100 crystals, our DFT code's and VASP's mean charges of an element differed by 0.01 e in the median, and by about 0.3 e at most, in perchlorates, where our DFT code's match a calculation with all the electrons."}, "notes": ["A Bader charge is not an oxidation state: in a salt it's usually smaller, and in an alloy it also counts how the atoms share the space.", "Our own script averages the atoms' charges, and gives any maximum of the density on a bond between two like atoms of a non-metal or metalloid to those atoms.", "Electrons between the atoms, as in an electride, count as an atom's unless the density has a maximum there.", "The remaining notes are on the crystal's structure and ground state.", "r²SCAN puts the magnetic metals Cr, Fe and Co too low in energy beside many of their compounds, so one that has been made can seem unstable, most of all where that element is among its competing phases.", "r²SCAN can give a metal moments that are too large, or that the real one lacks, and can choose the wrong order."], "values": {"mean_charges_e": {"Zr": 1.3, "Fe": -1.29, "Co": -1.31}, "mean_basin_volumes_Å3": {"Zr": 14.4, "Fe": 18.2, "Co": 18.6}}, "structure": {"cell": {"a": 3.201, "c": 6.404}, "sites": [["Zr", "2g", 0, 0, 0.2469], ["Fe", "1c", 0.5, 0.5, 0], ["Co", "1d", 0.5, 0.5, 0.5]], "relaxed_in": "r²SCAN", "starting_structure": "a guess, made by putting other elements into a known structure and scaling its cell"}, "ground_state": {"method": "r²SCAN", "program": "our DFT code", "energy_above_hull_meV_per_atom": 53, "magnetic_order": "ferromagnetic"}, "run_times": {"this_property": ["Our DFT code, r²SCAN single point with Bader charges (4 atoms, 3,456 k-points, spin-polarised): 1.7 min on 4 vCPUs (Intel Xeon)."]}}